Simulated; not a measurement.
{"series": "Guests in place of Hf at the (011) twin boundary of HfO2 (monoclinic)", "what_changes": "the guest or its charge", "about": "These values are gathered from the members' own records, and the series may have further members that aren't given here. A pair of members is compared in the methods that have both. The methods disagree on it if two put it in opposite orders, each by more than any stated margin, and it's otherwise too close to tell if one is within that margin. Signs are counted likewise. A percentage is null where the mean size is within the margin. Agreement between methods doesn't show that they're right.", "quantities": [{"quantity": "segregation energy, in eV: the guest's lowest form at the boundary less its lowest in the bulk, so negative where it's bound", "methods_and_checks": ["r²SCAN relaxations, from a learned potential's search, with the other methods as single points on those structures, scaled to their own lattices. They're at 0 K, with one guest in a small periodic cell. DD-PBE0 is the dielectric-dependent hybrid, with 22.0% of exact exchange, from r²SCAN's ε∞ of the crystal. A guest is kept to its named sort of site, in the bulk too, though it may prefer another. In our tests on 5 cases in oxides, twice the area moved the lowest segregation energy by 0.07 eV on average (12% of the mean size, and at most 0.29 eV). Harder searches on other potentials found a form over 0.05 eV lower, in the bulk or at the boundary, in none of 12 random cases. Our segregation energies in oxides have no lab check, as we found no usable measurement."], "members": [{"member": "Al in place of Hf, at charge -1", "note": "The cell's two grains differ in potential. The zero is in the one at smaller z, and against the other every segregation energy would change by about +0.5 eV.", "r²SCAN": -1.46, "HSE06": -1.49, "DD-PBE0": -1.48, "PBEsol": -1.4}, {"member": "Si in place of Hf, at charge 0", "r²SCAN": -2.0, "HSE06": -2.13, "DD-PBE0": -2.11, "PBEsol": -1.59}, {"member": "Ti in place of Hf, at charge 0", "r²SCAN": -0.42, "HSE06": -0.46, "DD-PBE0": -0.46, "PBEsol": -0.36}, {"member": "Y in place of Hf, at charge -1", "note": "The cell's two grains differ in potential. The zero is in the one at smaller z, and against the other every segregation energy would change by about +0.5 eV.", "r²SCAN": -0.93, "HSE06": -0.94, "DD-PBE0": -0.93, "PBEsol": -0.9}, {"member": "Zr in place of Hf, at charge 0", "r²SCAN": -0.09, "HSE06": -0.06, "DD-PBE0": -0.06, "PBEsol": -0.07}, {"member": "La in place of Hf, at charge -1", "note": "The cell's two grains differ in potential. The zero is in the one at smaller z, and against the other every segregation energy would change by about +0.5 eV.", "r²SCAN": -1.45, "HSE06": -1.42, "DD-PBE0": -1.41, "PBEsol": -1.39}], "agreement": {"margin": 0.05, "all methods": {"on_each_member's_sign": {"agree": 6, "disagree": 0}, "on_each_pair's_order": {"agree": 14, "disagree": 0, "too_close_to_tell": 1}}, "HSE06 against r²SCAN": {"on_each_member's_sign": {"agree": 6, "disagree": 0}, "on_each_pair's_order": {"agree": 14, "disagree": 0, "too_close_to_tell": 1}, "mean_difference": -0.025, "mean_absolute_difference_as_percent_of_the_mean_size": 4.3, "mean_absolute_difference_in_changes_between_members_as_percent_of_their_mean_size": 7.8}, "DD-PBE0 against r²SCAN": {"on_each_member's_sign": {"agree": 6, "disagree": 0}, "on_each_pair's_order": {"agree": 14, "disagree": 0, "too_close_to_tell": 1}, "mean_difference": -0.0167, "mean_absolute_difference_as_percent_of_the_mean_size": 3.8, "mean_absolute_difference_in_changes_between_members_as_percent_of_their_mean_size": 7.4}, "PBEsol against r²SCAN": {"on_each_member's_sign": {"agree": 6, "disagree": 0}, "on_each_pair's_order": {"agree": 14, "disagree": 0, "too_close_to_tell": 1}, "mean_difference": 0.107, "mean_absolute_difference_as_percent_of_the_mean_size": 10.1, "mean_absolute_difference_in_changes_between_members_as_percent_of_their_mean_size": 15.5}}}, {"quantity": "change in the ideal work of separation, in eV for each guest, when the boundary is parted into two free faces, with the guest in its lowest form on or just under either face", "methods_and_checks": ["r²SCAN relaxations, from a learned potential's search, with the other methods as single points on those structures, scaled to their own lattices. They're at 0 K, with one guest in a small periodic cell. DD-PBE0 is the dielectric-dependent hybrid, with 22.0% of exact exchange, from r²SCAN's ε∞ of the crystal. A guest is kept to its named sort of site, in the bulk too, though it may prefer another. In our tests on 5 cases in oxides, twice the area moved the lowest segregation energy by 0.07 eV on average (12% of the mean size, and at most 0.29 eV). Harder searches on other potentials found a form over 0.05 eV lower, in the bulk or at the boundary, in none of 12 random cases. Too few measurements could be compared to pass or fail our changes to cohesion in oxides. r²SCAN had the wrong sign for the only guest with a value, which loose tests find to strengthen Al₂O₃'s boundaries."], "members": [{"member": "Si in place of Hf, at charge 0", "r²SCAN": -0.33, "HSE06": -0.15, "DD-PBE0": -0.15, "PBEsol": -0.46}, {"member": "Ti in place of Hf, at charge 0", "r²SCAN": -0.44, "HSE06": -0.44, "DD-PBE0": -0.44, "PBEsol": -0.45}, {"member": "Zr in place of Hf, at charge 0", "r²SCAN": -0.13, "HSE06": -0.11, "DD-PBE0": -0.11, "PBEsol": -0.12}], "agreement": {"margin": 0.05, "all methods": {"on_each_member's_sign": {"agree": 3, "disagree": 0}, "on_each_pair's_order": {"agree": 1, "disagree": 0, "too_close_to_tell": 2}}, "HSE06 against r²SCAN": {"on_each_member's_sign": {"agree": 3, "disagree": 0}, "on_each_pair's_order": {"agree": 2, "disagree": 0, "too_close_to_tell": 1}, "mean_difference": 0.0667, "mean_absolute_difference_as_percent_of_the_mean_size": 22.2, "mean_absolute_difference_in_changes_between_members_as_percent_of_their_mean_size": 58.1}, "DD-PBE0 against r²SCAN": {"on_each_member's_sign": {"agree": 3, "disagree": 0}, "on_each_pair's_order": {"agree": 2, "disagree": 0, "too_close_to_tell": 1}, "mean_difference": 0.0667, "mean_absolute_difference_as_percent_of_the_mean_size": 22.2, "mean_absolute_difference_in_changes_between_members_as_percent_of_their_mean_size": 58.1}, "PBEsol against r²SCAN": {"on_each_member's_sign": {"agree": 3, "disagree": 0}, "on_each_pair's_order": {"agree": 2, "disagree": 0, "too_close_to_tell": 1}, "mean_difference": -0.0433, "mean_absolute_difference_as_percent_of_the_mean_size": 16.7, "mean_absolute_difference_in_changes_between_members_as_percent_of_their_mean_size": 45.2}}}]}